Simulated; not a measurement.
{"formula": "In2AlSb3", "space_group": "I-4m2", "property": "point defect", "of": {"defect": "Al vacancy"}, "method": {"name": "HSE06 supercell at one k-point, with the atoms held where r²SCAN+rVV10 left them after a search in PBEsol, and corrected for its size", "program": "VASP 6.6.1, with our DFT code for the band gap and the permittivities, our DFT code for the step to the valence-band top, and pydefect 0.10.1 for the correction", "known_error": "This sort of defect wasn't checked systematically, but donors' levels deeper than 0.1 eV were 0.3 eV from measured ones on average, and anion vacancies' 0.5 eV. Any check of this hybrid's levels against measurement, here or in the notes, used r²SCAN's step from the supercell's highest filled level to the valence-band top. None was repeated with the hybrid's own step, which is used here. That step is calculated in our DFT code, and is taken to be the same in VASP."}, "notes": ["Charges from +1 to −3 were calculated, in a supercell of 54 atoms whose images lie 13.6 Å apart. There, at one mean-value k-point, away from Γ, VASP relaxed 20 defect structures with PBEsol, and then, with r²SCAN+rVV10, the best at each charge that the defect held. A relaxation stops, often at its first step in the second functional, once it is predicted to gain under 4 meV more in the first or 8 meV in the second, and that gain is counted. One that runs out of steps may have up to 50 meV left. The size correction (after Kumagai and Oba) uses a static permittivity of 14.4 to 14.7 by axis.", "The remaining notes are on the crystal's structure and ground state.", "Without spin–orbit coupling, a narrow gap in r²SCAN+rVV10 of a compound of Sb, Te, Hg or Tl can be too wide as well as too narrow.", "With spin–orbit coupling a gap in r²SCAN+rVV10 is usually too narrow, so it needn't be nearer the real one than the gap without."], "caution": "Some of these results are doubtful; see the notes after them.", "structure": {"cell": {"a": 4.519, "c": 19.214}, "sites": [["In", "4e", 0, 0, 0.3365], ["Al", "2a", 0, 0, 0], ["Sb", "2c", 0, 0.5, 0.25], ["Sb", "4f", 0, 0.5, 0.5762]], "relaxed_in": "r²SCAN+rVV10", "starting_structure": "a calculated one, made by putting other elements into a structure from the Materials Project or the Crystallography Open Database and relaxing it with the learned potential PET-OMat"}, "values": {"host_band_gap_eV": 0.94, "stable_charges": [1, -2, -3], "further_charges_may_be_stable": true, "transition_levels": [{"charges": "+1/-2", "above_valence_band_eV": null, "below_conduction_band_eV": null}, {"charges": "-2/-3", "above_valence_band_eV": null, "below_conduction_band_eV": null}]}, "ground_state": {"method": "r²SCAN+rVV10", "program": "our DFT code", "energy_above_hull_meV_per_atom": 8, "magnetic_order": "none"}, "notes_on_the_results": {"notes": ["VASP then ran HSE06 on five of the defect's structures and on the perfect cell, with the atoms held. Those are the states that were stable in r²SCAN or might become so, and the hybrid hasn't tested any other charge. The valence-band top is the perfect cell's highest level, moved by HSE06's own step from its k-point to the true top, and the gap of 0.9 eV is HSE06's by our DFT code. These values leave out spin–orbit coupling, which narrows the ground state's gap by 0.21 eV. The step from the perfect cell's highest filled level to the valence-band top is 0.21 eV, by two HSE06 runs in our DFT code on r²SCAN+rVV10's structures: the perfect supercell at its one k-point, and the crystal's own cell on a k-mesh. Having only one k-point shifts that level, usually downwards through the exact exchange, and counting the step from it cancels that error.", "A carrier is widely spread in the hybrid. In so small a cell its exchange with itself and the size correction then make its level too deep, so that isn't settled. In our tests such acceptors came out 0.15 to 0.35 eV deeper than measured.", "As the Fermi level rises through the gap, the defect's charge goes from +1 to −2, then −3. (+1/−2) isn't settled, and came out 0.38 eV above the valence-band top and 0.55 eV below the conduction-band bottom. It takes more than one electron at once (negative U), and there the charge 0 lies 0.22 eV higher and −1 lies 0.06 eV higher. (−2/−3) isn't settled, and came out 0.72 eV above the valence-band top and 0.21 eV below the conduction-band bottom.", "Counting from the valence-band top, the study from r²SCAN+rVV10's energies, in the same gap, has (+1/−2) at 0.31 eV; (−2/−3) at 0.58 eV.", "At a charge of −3, its 4 nearest Sb (at first 2.69 Å away) move by 0.2 to 0.4 Å inwards. At a charge of −2, with one unpaired electron and 64% of the atoms' spin on three Sb, its 4 nearest Sb (at first 2.69 Å away) move by 0.1 to 0.4 Å inwards. At a charge of +1, one Sb atom nearby moves 2.3 Å, into the empty site, and then has 3 Sb at 2.88 to 2.92 Å.", "At a charge of −2 a carrier has a wide orbital, which in so small a cell gains up to 0.07 eV too much by exchange with itself, so it may be bound that much less.", "At a charge of −1 or above, the vacancy's holes can bond the anions around it in many ways. So further starting structures brought those anions together, or moved one towards the empty site. The most promising new structures, if any, were also relaxed in r²SCAN+rVV10, and count where it finds them clearly lower. A still lower one isn't ruled out. That near the conduction-band bottom, and at so high a charge, (−2/−3) may not lie in the gap at all, given the error of the correction for the cell's size.", "At a charge of +1 it has in effect become Sb on Al's site beside a vacancy of Sb. No barrier to that change was calculated, so a plain vacancy may persist, with other levels. Only the nearest neighbours are listed, so longer bonds may be left out."]}, "run_times": {"this_property": ["Our DFT code, r²SCAN single point, 2 runs (6 atoms): 7 s (75 k-points) and 12 s (243 k-points) on 4 vCPUs (AMD EPYC).", "Our DFT code, r²SCAN single point with band energies, 3 runs (6 atoms, 147 k-points): from 7 s (bands at 4 k-points) to 18 s (bands at 65 k-points) on 4 vCPUs (AMD EPYC), summing to 33 s.", "Our DFT code, HSE06 single point (6 atoms, 72 k-points): 26 s on 16 vCPUs (AMD EPYC).", "Our DFT code, r²SCAN DFPT Γ-point phonons, permittivity and Born charges with their ground state (6 atoms, 243 k-points, further k-points of its own for the field's response): 49 s on 16 vCPUs (AMD EPYC).", "pydefect, finite-size charge corrections, 29 runs: 2 to 3 s each on 4 vCPUs, summing to 62 s.", "Our DFT code, HSE06 single point of the perfect supercell for the step to the valence-band top (54 atoms, 1 k-point): 38 s on 16 vCPUs (Intel Xeon).", "Our DFT code, HSE06 single point with band edges for the step to the valence-band top (6 atoms, 108 k-points): 25 s on 16 vCPUs (Intel Xeon).", "Its runs, timed or not, include those on the perfect crystal, and the semilocal search for the defect's structures."]}}